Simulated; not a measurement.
{"formula": "Cs2PdPo2", "space_group": "Immm", "property": "band gap", "method": {"name": "HSE06, without phonons or spin–orbit coupling, but for the values that name the coupling", "program": "dft", "known_error": "In our tests on nine compounds of Pd, Pt or Ir without moments, none an oxide, fluoride or chloride, HSE06 missed the measured gap by 0.3 eV on average, either way."}, "notes": ["HSE06's band edges were sought on its k-mesh, at points where the ground state's bands lie at or near their edges, and where its own levels pointed to a narrower gap. So a place that symmetry doesn't fix is usually taken from those bands, and is only rough.", "The change that spin–orbit coupling makes to the gap is from HSE06 made self-consistent with it.", "Coordinates of k are in the reciprocal axes of the conventional cell.", "The remaining notes are on the crystal's structure and ground state.", "Nearly all the compounds of Po from which the hull is built are copies of like elements' compounds, so a missing competing phase is likelier than usual."], "structure": {"cell": {"a": 4.159, "b": 8.468, "c": 11.422}, "sites": [["Cs", "4i", 0, 0, 0.2987], ["Pd", "2b", 0, 0.5, 0.5], ["Po", "4g", 0, 0.2129, 0]], "relaxed_in": "r²SCAN+rVV10", "starting_structure": "a guess, made by putting other elements into another crystal's structure, with its cell estimated from like compounds, by learned potentials and a fit to DFT's volumes"}, "values": {"band_gap_eV": 0.81, "gap_type": "indirect", "valence_top_at": "Γ", "conduction_bottom_at": "near k = (0.27, 0.5, 0)", "least_direct_gap_eV": 1.69, "least_direct_gap_at": "near k = (0.19, 0, 1)", "band_gap_with_spin_orbit_eV": 0.26, "least_direct_gap_with_spin_orbit_eV": 1.32}, "ground_state": {"method": "r²SCAN+rVV10", "program": "dft", "energy_above_hull_meV_per_atom": 0, "band_gap_eV": 0.61, "band_gap_with_spin_orbit_eV": 0.13, "magnetic_order": "none"}, "run_times": {"this_property": ["HSE06 single point with band energies, 2 runs (5 atoms): 6 s (24 k-points, bands at 3 k-points) and 45 s (135 k-points, bands at 9 k-points) on 16 vCPUs.", "HSE06+SOC single point with band energies (5 atoms, 24 k-points, bands at 3 k-points): 2.6 min on 16 vCPUs (Intel Xeon).", "Together these used 55 vCPU-minutes."]}}